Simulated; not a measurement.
{"layers_of": "SiH", "formula": "SiH", "series": "Only the coverage changes.", "face": "Ru(10-15)", "about": "Part of a network of reactions for the thermal atomic layer deposition of Ru on itself. The slab was cut from the crystal at rev-vdW-DF2's lattice (a = 2.711, c = 4.276 Å), and is 7.2 Å thick, with its lowest 50% of atoms held. It has narrow (0001) terraces, between steps of both close-packed sorts. In rev-vdW-DF2's tests of this slab with Cl, CO and an adatom, a finer k-mesh than the energies' moved an energy of adsorption by up to 0.01 eV (0.6%), a wider cell (where the site was the same) by 0.01 eV (0.6%), and more held layers by 0.13 eV (7.0%), where the percentages are of those energies' mean size.", "method": "Plane-wave PAW DFT in our DFT code. rev-vdW-DF2 made the structures and vibrations, from starts that learned potentials proposed, and r²SCAN+rVV10, optB88-vdW and RPBE are single points on those structures. optB88-vdW is close kin to rev-vdW-DF2, so their agreement shows little. RPBE has no dispersion, so it binds large fragments too weakly, to the slab and to each other. A star marks what is adsorbed. Energies are electronic, with no zero-point energy unless they say so. PET-MAD ran with D3 dispersion. The slab is Ru80, with its lowest 40 atoms held, in a cell of 1.35 nm² by 25 Å, with a dipole correction. Its k-mesh is 2×2 shifted for structures and 3×3 for energies, which are extrapolated from a Gaussian smearing of 0.2 eV. Each energy had a search for lower electronic states. rev-vdW-DF2's also tested for a magnet, and the other methods have spin only where it found one. Each layer is the lowest that was found with every copy whole and touching the slab, and with no atom of the slab over about 1.8 Å from its site. It has to repeat with the cell, so an order that doesn't fit is missed. Copies may not come within bonding distance, of about 1.25 single bonds, except by metal, Si or B atoms, or as bare P. Nothing here tests a layer against breaking up, or against a compound of the film.", "known_errors": ["Against 9 binding energies of H, O and small molecules on Ru, Rh and Ir, derived from measurements, the mean absolute error was 0.33 eV (29% of the mean size) in rev-vdW-DF2, 0.49 (43%) in r²SCAN+rVV10, 0.33 (29%) in optB88-vdW and 0.29 (25%) in RPBE. In rev-vdW-DF2, all of them were too strong. RPBE's error is mostly that of NH₃ and two alkanes, which it binds too weakly or not at all. In rev-vdW-DF2, 7 differences between them of over 0.2 eV (0.61 on average) were 25% off, and 100% had the right sign. So rev-vdW-DF2 missed our pass mark (0.2 eV and 25%, with differences under 50% off and 85% right in sign). Trends between faces are barely tested. No measured case had a halogen, a precursor or a large ligand, or was on Mo or a compound.", "Against the 7 densest layers seen in vacuum on Ru and Rh, the mean absolute error was 0.10 of a layer (17% of the mean size) in rev-vdW-DF2, 0.14 (23%) in r²SCAN+rVV10, 0.10 (17%) in optB88-vdW and 0.08 (14%) in RPBE. Ours end where one more molecule binds by under 30 kT, partly at assumed temperatures, and Cl's and Br's were 56% and 31% too dense in rev-vdW-DF2, though slow sticking may limit the measured ones. Against 2 measured falls of binding with coverage on Ru, the mean absolute error was 0.18 eV (41% of the mean size) in rev-vdW-DF2, 0.15 (34%) in r²SCAN+rVV10, 0.18 (40%) in optB88-vdW and 0.07 (16%) in RPBE. So rev-vdW-DF2 met our pass mark (20% in the layers, and 0.2 eV and 50% in the falls). No measured case was of a large ligand, or on Mo or a compound.", "For 42 random fragments and faces, a search twice as long from another seed differed by 0.010 eV a copy on average over 216 counts (4% of their mean change with coverage), and 0.24 at worst, where no atom of the slab had moved by over 0.8 Å. Where one had, it was 0.037 eV a copy on average over 69 counts (11% of their mean change with coverage), and 0.23 at worst.", "In 54 random cases with no spin in the narrower cells, VASP's r²SCAN+rVV10 gave the changes in a copy's mean energy with coverage within 0.011 eV of this program's on average (2.4% of their mean size), and 0.05 eV at worst."], "search": "At each count the learned potential PET-MAD began 64 to 96 relaxations, of ordered and random arrangements and of changes to the lowest. Another learned potential also ranked the lowest, with short anneals. DFT relaxed up to 4 of each count, and a lower one may exist.", "reaction": "SiH4(g) → SiH* + 1.5 H2(g)", "how_to_read": "A further copy's energy is the mean for those added since the row before. Structures have z from the clean slab's highest atom. Distances between copies leave out H. Only the last listed copy vibrates, with everything else still, and it needn't be a typical one.", "clean_face_in_rev-vdW-DF2": {"sides_Å": [[12.57, 0.0], [-1.17, 10.78]], "repeats_of_its_smallest_cell": 4, "work_function_eV": 4.87, "highest_atoms_Å": "Ru 11.09 9.38 -2.29; Ru 11.38 6.69 -2.30; Ru 11.67 3.99 -2.30; Ru 11.97 1.30 -2.30; Ru 3.05 8.51 -1.58; Ru 3.34 5.82 -1.58; Ru 3.63 3.12 -1.58; Ru 3.93 0.43 -1.58; Ru 9.04 7.80 -1.49; Ru 9.34 5.10 -1.49; Ru 9.63 2.41 -1.49; Ru 8.75 10.49 -1.49; Ru 0.99 6.92 -0.91; Ru 1.29 4.23 -0.91; Ru 1.58 1.53 -0.91; Ru 0.70 9.62 -0.91; Ru 6.67 8.90 -0.76; Ru 6.97 6.21 -0.76; Ru 7.26 3.52 -0.76; Ru 7.55 0.82 -0.76; Ru 11.30 8.04 -0.15; Ru 11.60 5.35 -0.15; Ru 11.89 2.65 -0.15; Ru 11.01 10.74 -0.15; Ru 4.74 7.33 0.00; Ru 5.03 4.64 0.00; Ru 5.32 1.94 0.00; Ru 4.44 10.03 0.00"}, "layers": [{"copies": 1, "per_nm²": 0.7, "each_further_copy_eV": {"rev-vdW-DF2": -2.53, "r²SCAN+rVV10": -2.76, "optB88-vdW": -2.31, "RPBE": -2.06, "range": "0.70 eV, 29% of their mean size (0.45 eV without RPBE)", "signs": "agree"}, "in_rev-vdW-DF2": {"copies_by_their_bonds": {"H to 1 Ru; Si to 5 Ru": 1}, "bonds_to_the_slab_Å": {"H–Ru": "1.78", "Si–Ru": "2.41 to 2.60"}, "mean_bader_charge_e": 0.21, "work_function_eV": 4.88, "largest_move_of_a_slab_atom_Å": 0.14, "the_last_copy's_wavenumbers_cm-1": "234 241 300 416 666 1354", "structure_Å": "Si 9.09 9.17 0.40; H 7.44 8.99 0.99"}}, {"copies": 4, "per_nm²": 3.0, "each_further_copy_eV": {"rev-vdW-DF2": -2.33, "r²SCAN+rVV10": -2.56, "optB88-vdW": -2.11, "RPBE": -1.9, "range": "0.66 eV, 30% of their mean size (0.45 eV without RPBE)", "signs": "agree"}, "mean_of_all_copies_eV": {"rev-vdW-DF2": -2.38, "r²SCAN+rVV10": -2.61, "optB88-vdW": -2.16, "RPBE": -1.94}, "in_rev-vdW-DF2": {"copies_by_their_bonds": {"Si to 5 Ru": 4}, "bonds_to_the_slab_Å": {"Si–Ru": "2.45 to 2.94"}, "to_the_nearest_other_copy_Å": "2.71", "contacts_of_bonding_length_between_copies": {"Si–Si": 4}, "mean_bader_charge_e": 0.34, "work_function_eV": 4.94, "largest_move_of_a_slab_atom_Å": 0.09, "the_last_copy's_wavenumbers_cm-1": "218 293 310 482 615 2074", "structure_Å": "Si 9.86 3.80 0.55; H 9.06 3.71 1.82; Si 9.57 6.49 0.55; H 8.77 6.41 1.82; Si 10.15 1.10 0.55; H 9.36 1.02 1.82; Si 9.28 9.19 0.55; H 8.48 9.10 1.82"}}, {"copies": 8, "per_nm²": 5.9, "each_further_copy_eV": {"rev-vdW-DF2": -2.17, "r²SCAN+rVV10": -2.33, "optB88-vdW": -1.96, "RPBE": -1.75, "range": "0.58 eV, 28% of their mean size (0.37 eV without RPBE)", "signs": "agree"}, "mean_of_all_copies_eV": {"rev-vdW-DF2": -2.27, "r²SCAN+rVV10": -2.47, "optB88-vdW": -2.06, "RPBE": -1.85}, "in_rev-vdW-DF2": {"copies_by_their_bonds": {"Si to 5 Ru": 8}, "bonds_to_the_slab_Å": {"Si–Ru": "2.45 to 2.92"}, "to_the_nearest_other_copy_Å": "2.71", "contacts_of_bonding_length_between_copies": {"Si–Si": 8}, "mean_bader_charge_e": 0.3, "work_function_eV": 5.05, "largest_move_of_a_slab_atom_Å": 0.14, "the_last_copy's_wavenumbers_cm-1": "222 296 313 471 619 2072", "structure_Å": "Si 3.28 0.36 0.77; H 2.97 0.32 2.24; Si 2.99 3.05 0.77; H 2.67 3.02 2.24; Si 2.40 8.44 0.77; H 2.09 8.41 2.24; Si 2.70 5.75 0.77; H 2.38 5.71 2.24; Si 9.83 3.79 0.56; H 9.02 3.71 1.82; Si 9.25 9.18 0.56; H 8.43 9.10 1.82; Si 10.13 1.10 0.56; H 9.31 1.01 1.82; Si 9.54 6.49 0.56; H 8.73 6.40 1.82"}}, {"copies": 12, "per_nm²": 8.9, "each_further_copy_eV": {"rev-vdW-DF2": -1.54, "r²SCAN+rVV10": -1.64, "optB88-vdW": -1.37, "RPBE": -1.06, "range": "0.58 eV, 41% of their mean size (0.27 eV without RPBE)", "signs": "agree"}, "mean_of_all_copies_eV": {"rev-vdW-DF2": -2.03, "r²SCAN+rVV10": -2.19, "optB88-vdW": -1.83, "RPBE": -1.58}, "in_rev-vdW-DF2": {"copies_by_their_bonds": {"Si to 5 Ru": 8, "Si to 3 Ru": 4}, "bonds_to_the_slab_Å": {"Si–Ru": "2.30 to 2.83"}, "to_the_nearest_other_copy_Å": "2.65 to 3.33", "contacts_of_bonding_length_between_copies": {"Si–Si": 10}, "mean_bader_charge_e": 0.4, "work_function_eV": 4.77, "largest_move_of_a_slab_atom_Å": 0.31, "the_last_copy_is_bonded": "Si to 3 Ru", "the_last_copy's_wavenumbers_cm-1": "219 242 385 504 562 2110", "structure_Å": "Si 9.12 9.15 0.53; H 8.37 9.05 1.84; Si 9.98 1.08 0.54; H 9.21 1.00 1.83; Si 6.34 3.42 1.54; H 6.85 3.48 2.95; Si 2.52 8.42 0.78; H 2.22 8.37 2.26; Si 3.44 0.36 0.81; H 3.13 0.30 2.29; Si 9.46 6.48 0.57; H 8.57 6.39 1.79; Si 9.63 3.79 0.57; H 9.25 3.79 2.02; Si 2.80 5.79 0.80; H 2.46 5.81 2.27; Si 3.12 3.08 0.80; H 2.84 3.05 2.28; Si 0.57 1.44 1.49; H 1.03 1.48 2.92; Si -0.31 9.37 1.50; H 0.10 9.41 2.93; Si 0.23 4.26 1.50; H 0.64 4.31 2.93"}}, {"copies": 14, "per_nm²": 10.3, "each_further_copy_eV": {"rev-vdW-DF2": -1.64, "r²SCAN+rVV10": -1.73, "optB88-vdW": -1.48, "RPBE": -1.15, "range": "0.58 eV, 39% of their mean size (0.25 eV without RPBE)", "signs": "agree"}, "mean_of_all_copies_eV": {"rev-vdW-DF2": -1.97, "r²SCAN+rVV10": -2.13, "optB88-vdW": -1.78, "RPBE": -1.52}, "in_rev-vdW-DF2": {"copies_by_their_bonds": {"Si to 5 Ru": 8, "Si to 3 Ru": 6}, "bonds_to_the_slab_Å": {"Si–Ru": "2.31 to 2.74"}, "to_the_nearest_other_copy_Å": "2.62 to 2.88", "contacts_of_bonding_length_between_copies": {"Si–Si": 12}, "mean_bader_charge_e": 0.4, "work_function_eV": 4.66, "largest_move_of_a_slab_atom_Å": 0.3, "the_last_copy_is_bonded": "Si to 3 Ru", "the_last_copy's_wavenumbers_cm-1": "231 273 377 565 580 2118", "structure_Å": "Si 2.49 8.46 0.80; H 2.23 8.42 2.28; Si 9.04 9.18 0.58; H 8.68 9.18 2.04; Si 9.98 1.08 0.62; H 9.55 1.04 2.06; Si 3.03 3.01 0.78; H 2.76 3.00 2.27; Si 2.81 5.75 0.83; H 2.50 5.71 2.30; Si 9.38 6.47 0.54; H 8.62 6.39 1.84; Si 0.22 3.97 1.49; H 0.64 4.00 2.93; Si 5.52 11.51 1.55; H 6.07 11.57 2.94; Si 9.63 3.75 0.58; H 9.28 3.67 2.04; Si 6.33 3.59 1.55; H 6.86 3.63 2.95; Si 3.31 0.40 0.79; H 3.03 0.38 2.27; Si -0.39 9.65 1.49; H 0.02 9.69 2.93; Si 5.79 8.64 1.54; H 6.31 8.71 2.95; Si 12.52 6.81 1.49; H 12.97 6.86 2.91"}}, {"copies": 16, "per_nm²": 11.8, "each_further_copy_eV": {"rev-vdW-DF2": -1.52, "r²SCAN+rVV10": -1.7, "optB88-vdW": -1.3, "RPBE": -1.07, "range": "0.63 eV, 45% of their mean size (0.40 eV without RPBE)", "signs": "agree"}, "mean_of_all_copies_eV": {"rev-vdW-DF2": -1.92, "r²SCAN+rVV10": -2.07, "optB88-vdW": -1.72, "RPBE": -1.47}, "in_rev-vdW-DF2": {"copies_by_their_bonds": {"Si to 3 Ru": 8, "Si to 5 Ru": 8}, "bonds_to_the_slab_Å": {"Si–Ru": "2.34 to 2.56"}, "to_the_nearest_other_copy_Å": "2.71", "contacts_of_bonding_length_between_copies": {"Si–Si": 16}, "mean_bader_charge_e": 0.42, "work_function_eV": 4.49, "largest_move_of_a_slab_atom_Å": 0.27, "the_last_copy_is_bonded": "Si to 3 Ru", "the_last_copy's_wavenumbers_cm-1": "214 282 379 527 600 2093", "structure_Å": "Si 6.08 6.11 1.54; H 6.60 6.17 2.95; Si 8.98 9.15 0.61; H 8.68 9.12 2.08; Si 2.46 8.45 0.80; H 2.21 8.42 2.28; Si 2.76 5.75 0.80; H 2.50 5.72 2.28; Si 9.85 1.07 0.60; H 9.55 1.04 2.08; Si 9.56 3.76 0.61; H 9.26 3.73 2.08; Si 3.34 0.36 0.80; H 3.08 0.34 2.28; Si 3.05 3.06 0.80; H 2.79 3.03 2.28; Si -0.39 9.50 1.46; H 0.04 9.55 2.89; Si -0.10 6.81 1.46; H 0.34 6.85 2.89; Si 0.20 4.11 1.46; H 0.63 4.16 2.89; Si 9.27 6.46 0.61; H 8.97 6.43 2.08; Si 6.37 3.42 1.54; H 6.88 3.48 2.95; Si 0.49 1.42 1.46; H 0.92 1.46 2.89; Si 5.78 8.81 1.54; H 6.30 8.86 2.95; Si 6.66 0.72 1.54; H 7.18 0.78 2.95"}}, {"copies": 18, "per_nm²": 13.3, "each_further_copy_eV": {"rev-vdW-DF2": -0.08, "r²SCAN+rVV10": -0.19, "optB88-vdW": 0.15, "RPBE": 0.28, "range": "0.47 eV, 269% of their mean size (0.34 eV without RPBE)", "signs": "differ"}, "mean_of_all_copies_eV": {"rev-vdW-DF2": -1.71, "r²SCAN+rVV10": -1.86, "optB88-vdW": -1.51, "RPBE": -1.27}, "in_rev-vdW-DF2": {"copies_by_their_bonds": {"Si to 5 Ru": 8, "Si to 3 Ru": 8, "Si to 2 Ru": 2}, "bonds_to_the_slab_Å": {"Si–Ru": "2.33 to 2.61"}, "to_the_nearest_other_copy_Å": "2.44 to 2.71", "contacts_of_bonding_length_between_copies": {"Si–Si": 22}, "mean_bader_charge_e": 0.43, "work_function_eV": 4.41, "largest_move_of_a_slab_atom_Å": 0.32, "the_last_copy_is_bonded": "Si to 2 Ru", "the_last_copy's_wavenumbers_cm-1": "238 257 353 539 544 2102", "structure_Å": "Si 9.37 6.47 0.57; H 9.11 6.44 2.05; Si 9.68 3.78 0.56; H 9.39 3.74 2.04; Si 9.95 1.08 0.57; H 9.69 1.05 2.05; Si 9.09 9.17 0.56; H 8.80 9.13 2.04; Si 6.86 4.79 1.44; H 7.54 5.08 2.75; Si 7.14 2.18 1.44; H 7.86 2.05 2.75; Si 6.27 10.18 1.44; H 6.95 10.47 2.75; Si 6.55 7.57 1.44; H 7.28 7.43 2.75; Si -0.36 9.50 1.45; H 0.00 9.54 2.90; Si -0.08 6.81 1.46; H 0.29 6.85 2.91; Si 0.22 4.11 1.45; H 0.58 4.15 2.90; Si 0.51 1.42 1.46; H 0.88 1.46 2.91; Si 2.93 3.04 0.73; H 2.61 3.01 2.22; Si 2.35 8.43 0.73; H 2.03 8.40 2.22; Si 2.73 5.75 0.84; H 2.37 5.71 2.31; Si 5.07 3.28 2.16; H 4.52 3.22 3.55; Si 3.31 0.36 0.84; H 2.96 0.32 2.31; Si 4.49 8.67 2.16; H 3.94 8.61 3.55"}}, {"copies": 20, "per_nm²": 14.8, "each_further_copy_eV": {"rev-vdW-DF2": 0.38, "r²SCAN+rVV10": 0.48, "optB88-vdW": 0.46, "RPBE": 0.82, "range": "0.44 eV, 82% of their mean size (0.10 eV without RPBE)", "signs": "agree"}, "mean_of_all_copies_eV": {"rev-vdW-DF2": -1.5, "r²SCAN+rVV10": -1.63, "optB88-vdW": -1.31, "RPBE": -1.06}, "in_rev-vdW-DF2": {"copies_by_their_bonds": {"Si to 5 Ru": 8, "Si to 3 Ru": 8, "Si to 1 Ru": 4}, "bonds_to_the_slab_Å": {"Si–Ru": "2.30 to 2.58"}, "to_the_nearest_other_copy_Å": "2.33 to 2.78", "contacts_of_bonding_length_between_copies": {"Si–Si": 23, "H–Si": 2}, "mean_bader_charge_e": 0.43, "work_function_eV": 4.41, "largest_move_of_a_slab_atom_Å": 0.56, "the_last_copy_is_bonded": "Si to 5 Ru", "the_last_copy's_wavenumbers_cm-1": "300 303 340 698 782 1957", "structure_Å": "Si 9.35 6.49 0.57; H 9.10 6.52 2.05; Si 9.05 9.16 0.58; H 8.78 9.13 2.06; Si 9.94 1.06 0.57; H 9.70 0.96 2.05; Si 9.66 3.78 0.55; H 9.43 3.76 2.03; Si 6.95 4.84 1.34; H 7.77 4.92 2.59; Si 6.46 7.52 1.37; H 7.00 7.55 2.77; Si 6.17 10.21 1.37; H 6.70 10.30 2.77; Si 7.24 2.15 1.35; H 8.06 2.25 2.59; Si 3.81 6.53 2.62; H 3.34 7.38 3.77; Si 3.37 10.61 2.62; H 3.09 9.68 3.77; Si 5.09 2.09 2.87; H 6.25 2.00 3.85; Si 4.84 4.45 2.87; H 5.95 4.78 3.85; Si -0.39 9.51 1.45; H -0.05 9.57 2.91; Si 0.48 1.41 1.45; H 0.91 1.44 2.88; Si 0.19 4.11 1.45; H 0.61 4.17 2.88; Si -0.10 6.80 1.45; H 0.25 6.81 2.91; Si 3.20 0.41 0.61; H 2.97 0.31 2.32; Si 2.98 3.05 0.75; H 2.61 3.01 2.23; Si 2.62 5.67 0.61; H 2.38 5.72 2.32; Si 2.30 8.43 0.81; H 1.84 8.38 2.26"}}, {"copies": 24, "per_nm²": 17.7, "each_further_copy_eV": {"rev-vdW-DF2": 1.55, "r²SCAN+rVV10": 1.46, "optB88-vdW": 1.85, "RPBE": 1.9, "range": "0.44 eV, 26% of their mean size (0.39 eV without RPBE)", "signs": "agree"}, "mean_of_all_copies_eV": {"rev-vdW-DF2": -1.0, "r²SCAN+rVV10": -1.11, "optB88-vdW": -0.79, "RPBE": -0.57}, "in_rev-vdW-DF2": {"copies_by_their_bonds": {"Si to 3 Ru": 8, "Si to 5 Ru": 4, "Si to 2 Ru": 4, "Si to 1 Ru": 4, "H to 1 Ru; Si to 5 Ru": 4}, "bonds_to_the_slab_Å": {"H–Ru": "1.68 to 1.69", "Si–Ru": "2.30 to 2.58"}, "to_the_nearest_other_copy_Å": "2.25 to 2.69", "contacts_of_bonding_length_between_copies": {"Si–Si": 52}, "mean_bader_charge_e": 0.37, "work_function_eV": 4.15, "largest_move_of_a_slab_atom_Å": 0.48, "the_last_copy_is_bonded": "Si to 3 Ru", "the_last_copy's_wavenumbers_cm-1": "159 323 375 605 643 2119", "structure_Å": "Si 1.09 -1.24 1.50; H 1.51 -1.20 2.93; Si 2.33 8.41 0.64; H 1.94 8.38 2.11; Si 5.32 0.56 2.30; H 4.55 0.49 3.57; Si 4.43 8.66 2.31; H 3.63 8.56 3.57; Si 3.21 0.36 0.64; H 2.85 0.31 2.11; Si 2.63 5.74 0.64; H 2.26 5.70 2.11; Si 9.85 10.33 2.35; H 10.71 9.63 3.37; Si 0.68 1.41 1.58; H 1.17 1.41 2.99; Si 5.02 3.27 2.31; H 4.22 3.17 3.57; Si 0.51 4.15 1.50; H 0.93 4.19 2.93; Si 6.17 10.20 1.77; H 7.30 10.34 2.77; Si 4.73 5.95 2.30; H 3.96 5.88 3.57; Si 7.03 2.13 1.77; H 8.12 2.21 2.80; Si 10.16 7.17 2.42; H 9.50 7.88 3.55; Si 6.45 7.52 1.77; H 7.54 7.61 2.80; Si 2.92 3.02 0.64; H 2.53 2.99 2.12; Si 10.75 1.78 2.42; H 10.08 2.49 3.54; Si 9.94 1.11 0.31; H 8.41 0.92 1.07; Si 9.13 9.21 0.40; H 7.64 8.95 1.13; Si 10.43 4.94 2.35; H 11.29 4.24 3.37; Si 6.75 4.82 1.77; H 7.89 4.96 2.77; Si 9.71 3.82 0.40; H 8.22 3.56 1.13; Si 9.35 6.50 0.31; H 7.82 6.32 1.07; Si 0.10 6.80 1.58; H 0.58 6.80 2.99"}}], "denser_layers": "The search stopped once further copies bound over 3.5 eV more weakly than a lone one on PET-MAD. Beyond 20 in the cell further copies bind over 3.5 eV more weakly than a lone one in rev-vdW-DF2, so those rows are forced packings. A real layer may saturate well before that.", "lower_structures": ["In rev-vdW-DF2, with 4 in the cell, a start in which a copy broke up ended 0.34 eV a cell lower, so that layer is at best metastable.", "In rev-vdW-DF2, with 20 in the cell, a start in which a copy broke up ended 0.32 eV a cell lower, so that layer is at best metastable."], "whether_the_methods_agree_on_further_copies": {"margin_eV": 0.05, "on_each_member's_sign": {"agree": 8, "disagree": 1}, "on_each_pair's_order": {"agree": 34, "disagree": 1, "too_close_to_tell": 1}}, "notes_on_the_results": {"doubts": ["The layer of 21 has no energy. In DFT a copy broke up."]}, "run_times": ["a search for a fragment's layers with the learned potential PET-MAD (128 atoms): 4,508 s on 16 vCPUs (AMD EPYC).", "anneals by molecular dynamics, and relaxations with a learned potential, and not DFT, 10 runs (82 to 128 atoms): 36 to 81 s each on one shared H100.", "relaxations with a learned potential, and not DFT, 10 runs (82 to 128 atoms): 1 to 2 s each on one shared H100.", "rev-vdW-DF2 relaxation of a slab in our DFT code, 34 runs (80 to 128 atoms): 45 to 276 s each on 16 vCPUs (AMD EPYC).", "rev-vdW-DF2 single point on a slab in our DFT code, with a search for lower electronic states, 11 runs (80 to 128 atoms): 31 to 701 s each on 16 vCPUs (AMD EPYC).", "r²SCAN+rVV10 single point on a slab in our DFT code, with a search for lower electronic states, 10 runs (80 to 128 atoms): 170 to 365 s each on 16 vCPUs (AMD EPYC).", "optB88-vdW single point on a slab in our DFT code, with a search for lower electronic states, 10 runs (80 to 128 atoms): 45 to 111 s each on 16 vCPUs (AMD EPYC).", "RPBE single point on a slab in our DFT code, with a search for lower electronic states, 10 runs (80 to 128 atoms): 39 to 90 s each on 16 vCPUs (AMD EPYC).", "rev-vdW-DF2 force constants of an adsorbate by finite differences in our DFT code, 9 runs (82 to 128 atoms): 221 to 406 s each on 16 vCPUs (AMD EPYC)."]}